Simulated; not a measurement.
{"formula": "CuFeCrO4", "space_group": "P4_122", "property": "magnetic ground state among collinear orders", "method": {"name": "r²SCAN+U (U = 2.5 eV on Fe and 1 eV on Cr)", "program": "dft", "known_error": "On oxides and halides with a U in our tests, it told rightly whether a magnet has a net moment or is an antiferromagnet in 158 of 184, missed measured ordered moments by 0.3 μB on average, and gave an order to 10 of 11 that really have none. Its competing phases and elements may have used any of our builds. Put on one zero, their energies agreed within 0.13 meV per atom in nine of ten, but about one magnetic run in fifty ended in another state."}, "notes": ["The moments are spins alone, and a site's is that within a sphere whose radius is about 0.4 of its atom's shortest bond.", "A label such as O1 counts that element's sites, in the structure's order.", "r²SCAN binds monovalent Cu in oxides too weakly against divalent Cu and the metal, by about 0.1 eV for each Cu atom in our test against measurement. So it makes Cu₂O unstable against CuO and Cu, though the real one is stable."], "caution": "Some of these results are doubtful; see the notes after them.", "values": {"magnetic_order": "ferrimagnetic", "kind_of_order_is_decided_in_this_method": true, "net_moment_μB_per_formula_unit": 7.0, "magnetisation_T": 1.12, "site_moments_μB": {"Cu": -0.55, "Fe": 3.97, "Cr": 2.39, "O1": 0.16}, "list_of_orders": [{"order": "parallel spins on Fe and Cr with Cu opposed", "energy_meV_per_magnetic_atom": 0}, {"order": "spins opposed in none of the Cr–Cr pairs at 2.90 Å, none of the Fe–Fe pairs at 2.91 Å and half of the Cr–Fe pairs at 2.93 Å", "energy_meV_per_magnetic_atom": 14.2}, {"order": "spins opposed in all of the Cr–Cr pairs at 2.90 Å, none of the Fe–Fe pairs at 2.91 Å and half of the Cr–Fe pairs at 2.93 Å", "energy_meV_per_magnetic_atom": 14.4}, {"order": "Cr opposed to Fe (spins opposed in none of the Cr–Cr pairs at 2.90 Å, none of the Fe–Fe pairs at 2.91 Å and all of the Cr–Fe pairs at 2.93 Å)", "energy_meV_per_magnetic_atom": 14.8}]}, "structure": {"cell": {"a": 6.07, "c": 7.886}, "sites": [["Cu", "4c", 0.2553, 0.2553, 0.375], ["Fe", "4a", 0, 0.2488, 0], ["Cr", "4b", 0.5, 0.2526, 0], ["O", "8d", 0.0331, 0.2548, 0.7467], ["O", "8d", 0.2546, 0.4679, -0.0001]], "relaxed_in": "r²SCAN+U (U = 2.5 eV on Fe and 1 eV on Cr)", "starting_structure": "a calculated one from the Open Quantum Materials Database"}, "ground_state": {"method": "r²SCAN+U", "program": "dft", "energy_above_hull_meV_per_atom": 59}, "notes_on_the_results": {"notes": ["By their coarse meshes of k-points, the list's energies can be several meV off.", "Spins are parallel out to 3.03 Å, and opposed in all of the Cr–Cu pairs at 3.31 Å and in all of the Cu–Fe pairs at 3.34 Å.", "This is the lowest state found from 39 collinear starts. The list's distances and energies, per Cu or Fe or Cr atom, are from rougher runs with fewer k-points, on the structure relaxed from parallel spins. With the two compared states relaxed and with the full k-points, the best other state whose large spins aren't parallel (spins opposed in all of the Cr–Cr pairs at 2.90 Å, none of Fe–Fe at 2.91 Å and half of Cr–Fe at 2.93 Å) lies 9.9 meV per Cu or Fe or Cr atom higher. The list leaves out further states, from +15.9 up.", "The electrons with a U may settle in several states, and this is the lowest that a search found in this cell.", "The crystal has moments on Cu, which has no U, and in our tests on such compounds so narrow a gap in r²SCAN+U was typically a seventh of HSE06's."]}}